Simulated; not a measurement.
{"formula": "Y2Nb3Ge4", "space_group": "P2_1/c", "property": "Bader charges", "method": {"name": "r²SCAN, with Bader's analysis of the density", "program": "our DFT code", "known_error": "In our tests on over 100 crystals, our DFT code's and VASP's mean charges of an element differed by 0.01 e in the median, and by about 0.3 e at most, in perchlorates, where our DFT code's match a calculation with all the electrons."}, "notes": ["Sites are numbered by element in the order of the structure's list, and are given only where an element's atoms differ by 0.05 e or more.", "A Bader charge is not an oxidation state: in a salt it's usually smaller, and in an alloy it also counts how the atoms share the space.", "Our own script averages the atoms' charges, and gives any maximum of the density on a bond between two like atoms of a non-metal or metalloid to those atoms.", "Electrons between the atoms, as in an electride, count as an atom's unless the density has a maximum there."], "caution": "The crystal's structure or ground state is in some doubt; see the notes after the results.", "values": {"mean_charges_e": {"Y": 1.56, "Nb": 0.76, "Ge": -1.35}, "charges_of_unlike_sites_e": {"Nb1": 0.69, "Nb2": 0.79, "Ge1": -1.3, "Ge2": -1.4}, "mean_basin_volumes_Å3": {"Y": 15.2, "Nb": 16.9, "Ge": 22.1}}, "structure": {"cell": {"a": 7.162, "b": 7.159, "c": 7.021, "beta": 109.41}, "sites": [["Y", "4e", 0.3123, 0.1715, 0.44], ["Nb", "2a", 0, 0, 0], ["Nb", "4e", 0.2435, 0.6754, 0.2535], ["Ge", "4e", 0.0077, 0.1303, 0.6332], ["Ge", "4e", 0.4154, 0.5382, 0.6417]], "relaxed_in": "r²SCAN", "starting_structure": "a calculated one from the Alexandria database"}, "ground_state": {"method": "r²SCAN", "program": "our DFT code", "energy_above_hull_meV_per_atom": 10, "magnetic_order": "none"}, "notes_on_the_results": {"notes": ["The remaining notes are on the crystal's structure and ground state.", "The crystal lies 10 meV per atom above another structure of this formula, one from the Materials Project in space group Pnma."]}, "run_times": {"this_property": ["Our DFT code, r²SCAN single point with Bader charges (18 atoms, 280 k-points): 36 s on 16 vCPUs (Intel Xeon)."]}}